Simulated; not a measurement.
{"fragment": "AlHI", "formula": "AlHI", "face": "NiAl(100)", "about": "Part of a network of reactions for the thermal atomic layer deposition of NiAl on itself. The slab was cut from the crystal at rev-vdW-DF2's lattice (a = 2.881 Å), and is 8.6 Å thick, with its lowest 57% of atoms held and Al outermost. In rev-vdW-DF2 its surface energy is 26% above that of the lowest face that was tried, (110), at chemical potentials midway between those of the film's equilibria with its two neighbouring solids. In rev-vdW-DF2's tests of this slab with Cl, CO and an adatom, a finer k-mesh than the energies' moved an energy of adsorption by up to 0.02 eV (1.4%), a wider cell (where the site was the same) by 0.007 eV (0.4%), and more held layers by 0.03 eV (1.9%), where the percentages are of those energies' mean size.", "method": "Plane-wave PAW DFT. rev-vdW-DF2 made the structures and vibrations, from starts that learned potentials proposed, and r²SCAN+rVV10, optB88-vdW and RPBE are single points on those structures. optB88-vdW is close kin to rev-vdW-DF2, so their agreement shows little, and RPBE has no dispersion, so it binds large fragments too weakly. A star marks what is adsorbed. Each fragment is alone in its cell on a clean face, where a film that grows is crowded and rough. Energies are electronic, with no zero-point energy unless they say so. The slab is Al48Ni36, with its lowest 48 atoms held, in a cell of 1.00 nm² by 25 Å, with a dipole correction. Its k-mesh is 2×2 shifted for structures and 3×3 shifted for energies, which are extrapolated from a Gaussian smearing of 0.2 eV. Each energy had a search for lower electronic states. rev-vdW-DF2's also tested for a magnet, and the other methods have spin only where it found one. Free molecules and solids were relaxed in rev-vdW-DF2 too, in cells and meshes of their own, and each method has one cutoff for them and the slab. Atoms count as bonded within 1.22 times the sum of their covalent radii plus 0.1 Å, and hollows of different stacking aren't told apart. Wavenumbers are with the slab held still, so by the reduced mass the stretch of a bond to one of its atoms is too low, by up to about half where that atom is much the lighter.", "search": "The learned potential PET-MAD relaxed 40 starts, which were made by docking it at random sites. It then tried 16 changes to the lowest. Another learned potential relaxed 96 more starts. DFT relaxed 5 of the proposed structures.", "known_errors": ["Against 9 binding energies of H, O and small molecules on Ru, Rh and Ir, derived from measurements, the mean absolute error was 0.33 eV (29% of the mean size) in rev-vdW-DF2, 0.49 (43%) in r²SCAN+rVV10, 0.33 (29%) in optB88-vdW and 0.29 (25%) in RPBE. In rev-vdW-DF2, all of them were too strong. RPBE's error is mostly that of NH₃ and two alkanes, which it binds too weakly or not at all. In rev-vdW-DF2, 7 differences between them of over 0.2 eV (0.61 on average) were 25% off, and 100% had the right sign. So rev-vdW-DF2 missed our pass mark (0.2 eV and 25%, with differences under 50% off and 85% right in sign). Trends between faces are barely tested. No measured case had a halogen, a precursor or a large ligand, or was on Mo or a compound.", "In all 26 whole reactions that were checked against tabulated enthalpies (of metal halides, carbonyls and RuO₄), all four methods put the way from the gaseous precursor to the film too far uphill, by a mean 1.6 to 1.9 eV a molecule (47% to 57% of the mean size). Their spread doesn't show this error, and how it's shared among the steps is unknown.", "A random 75 early fragments were searched again, about three times as hard and from another seed. In rev-vdW-DF2 that found a state over 0.1 eV lower (3% of a mean formation energy) in 6 of them, by at most 0.8 eV. The larger ones among them had had about 50 to 65 starts on PET-MAD, where later ones have 112."], "first_starts_that_became_something_else_on_PET-MAD": {"AlH* + I*": 13, "AlI* + H*": 1}, "formation_energy_eV": {"reaction": "Al(solid) + HI(g) → AlHI*", "rev-vdW-DF2": -2.46, "r²SCAN+rVV10": -2.62, "optB88-vdW": -2.63, "RPBE": -2.18, "range": "0.45 eV, 18% of their mean size (0.17 eV without RPBE)", "signs": "agree"}, "in_rev-vdW-DF2": {"bonded": "Al to 4 Al; H to 1 Al", "bonds_to_the_slab_Å": {"Al1–Al(s)": [2.68, 2.73, 2.74, 2.83], "H2–Al(s)": [1.7]}, "own_bonds_Å": {"Al1–H2": 1.79, "Al1–I3": 2.52}, "bader_charge_e": -0.7, "bader_charges_e": {"Al1": 0.84, "H2": -0.83, "I3": -0.71}, "work_function_eV": {"clean": 4.22, "with_it": 4.97}, "largest_move_of_a_slab_atom_Å": 0.17, "wavenumbers_cm-1": "18 23 83 122 179 379 438 1040 1453", "poses_and_their_eV_above_it_on_the_structures_mesh": [["Al to 4 Al; H to 1 Al", 0.0], ["Al to 4 Al; H to 1 Al; I to 1 Al", 0.08]], "structure_Å": "Al1 0.00 0.00 1.91; H2 -0.32 1.74 1.66; I3 0.02 -0.10 4.42; Al(s) 0.38 -1.85 0.01; Al(s) -0.41 2.05 -0.01; Al(s) 1.98 0.42 0.06; Al(s) -1.97 -0.37 0.06"}, "doubts": ["Some of these results are doubtful; see the notes after them."], "notes_on_the_results": {"doubts": ["In DFT 2 of its 5 starts didn't stay whole, and the lowest of those became AlH* + I*, so this minimum may be a high and short-lived one, whose energy is no guide to how strongly the face binds it."]}, "run_times": ["a search for a fragment's poses with the learned potential PET-MAD (87 atoms): 203 s on 16 vCPUs (Intel Xeon).", "relaxations with a learned potential, and not DFT (87 atoms): 4 s on one shared H100.", "rev-vdW-DF2 relaxation of a slab, 6 runs (84 to 87 atoms): 53 to 170 s each on 16 vCPUs (AMD EPYC, Intel Xeon).", "rev-vdW-DF2 single point on a slab, with a search for lower electronic states, 4 runs (84 to 87 atoms): 25 to 516 s each on 16 vCPUs (AMD EPYC, Intel Xeon).", "r²SCAN+rVV10 single point on a slab, with a search for lower electronic states, 2 runs (84 to 87 atoms): 98 to 214 s each on 16 vCPUs (AMD EPYC, Intel Xeon).", "optB88-vdW single point on a slab, with a search for lower electronic states, 2 runs (84 to 87 atoms): 37 to 57 s each on 16 vCPUs (AMD EPYC).", "RPBE single point on a slab, with a search for lower electronic states, 2 runs (84 to 87 atoms): 41 to 58 s each on 16 vCPUs (Intel Xeon).", "rev-vdW-DF2 force constants of an adsorbate by finite differences in the DFT code (87 atoms): 242 s on 16 vCPUs (Intel Xeon)."]}